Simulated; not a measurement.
{"series": "The ions of MCp(CO), in the gas", "what_changes": "the central atom, M", "about": "These values are gathered from the members' own records, and the series may have further members that aren't given here. A pair of members is compared in the methods that have both. The methods disagree on it if two put it in opposite orders, each by more than any stated margin, and it's otherwise too close to tell if one is within that margin. Signs are counted likewise. A percentage is null where the mean size is within the margin. Agreement between methods doesn't show that they're right.", "quantities": [{"quantity": "the vertical ionisation energy, in eV", "methods_and_checks": ["Single points in PySCF, in a triple-zeta basis with diffuse functions (quadruple zeta for CCSD(T)), on ωB97X-D3(BJ) structures, with a shared spin–orbit shift and, unless the value is vertical, zero-point energy. A member may never have been made. The check that follows covers only the members that are marked as within it. On 24 measured vertical ionisation energies of transition metals' compounds (d⁰ and d¹⁰ halides and oxides, metallocenes and two carbonyls), ωB97M-V is off by a mean of 0.22 eV (2.3%), which passes the limit of 5% that was set beforehand, as do its trends."], "members": [{"member": "MoCp(CO)", "note": "It's within the check. The sextet of MoCp(CO) lies too close to its doublet to be sure of its spin. In the reference determinant of B2GP-PLYP-D3(BJ), MoCp(CO) is a mixture of spins (⟨S²⟩ is 0.91, against 0.75 for a pure doublet), which makes B2GP-PLYP-D3(BJ) less sure.", "ωB97M-V": 6.58, "PBE0-D3(BJ)": 6.58, "r²SCAN-D4": 6.57, "B2GP-PLYP-D3(BJ)": 6.66, "CCSD(T)": 6.69}, {"member": "WCp(CO)", "note": "The methods disagree on the spin of WCp(CO): the doublet is lower in B2GP-PLYP-D3(BJ), by up to 0.29 eV. The relaxed WCp(CO) is taken as the sextet in every method.", "ωB97M-V": 7.08, "PBE0-D3(BJ)": 7.09, "r²SCAN-D4": 7.09, "B2GP-PLYP-D3(BJ)": 6.95, "CCSD(T)": 7.05}, {"member": "FeCp(CO)", "note": "In the reference determinant of B2GP-PLYP-D3(BJ), FeCp(CO) is a mixture of spins (⟨S²⟩ is 4.20, against 3.75 for a pure quartet), which makes B2GP-PLYP-D3(BJ) less sure.", "ωB97M-V": 7.39, "PBE0-D3(BJ)": 7.35, "r²SCAN-D4": 7.54, "B2GP-PLYP-D3(BJ)": 7.19, "CCSD(T)": 7.42}, {"member": "RuCp(CO)", "ωB97M-V": 6.59, "PBE0-D3(BJ)": 6.67, "r²SCAN-D4": 6.69, "B2GP-PLYP-D3(BJ)": 6.52, "CCSD(T)": 6.54}, {"member": "CoCp(CO)", "note": "It's within the check.", "ωB97M-V": 7.47, "PBE0-D3(BJ)": 7.44, "r²SCAN-D4": 7.57, "B2GP-PLYP-D3(BJ)": 7.96, "CCSD(T)": 7.59}, {"member": "RhCp(CO)", "note": "The methods disagree on the spin of RhCp(CO): the triplet is lower in r²SCAN-D4, by up to 0.03 eV. The relaxed RhCp(CO) is taken as the singlet in every method.", "ωB97M-V": 6.98, "PBE0-D3(BJ)": 6.93, "r²SCAN-D4": 6.89, "B2GP-PLYP-D3(BJ)": 7.02, "CCSD(T)": 7.03}, {"member": "IrCp(CO)", "note": "The singlet of IrCp(CO) lies too close to its triplet to be sure of its spin.", "ωB97M-V": 7.14, "PBE0-D3(BJ)": 7.18, "r²SCAN-D4": 7.27, "B2GP-PLYP-D3(BJ)": 7.12, "CCSD(T)": 7.17}, {"member": "CuCp(CO)", "ωB97M-V": 8.02, "PBE0-D3(BJ)": 8.02, "r²SCAN-D4": 8.05, "B2GP-PLYP-D3(BJ)": 8.17, "CCSD(T)": 8.12}], "agreement": {"margin": 0.05, "all methods": {"on_each_member's_sign": {"agree": 8, "disagree": 0}, "on_each_pair's_order": {"agree": 25, "disagree": 2, "too_close_to_tell": 1}}, "PBE0-D3(BJ) against ωB97M-V": {"on_each_member's_sign": {"agree": 8, "disagree": 0}, "on_each_pair's_order": {"agree": 27, "disagree": 0, "too_close_to_tell": 1}, "mean_difference": 0.00125, "mean_absolute_difference_as_percent_of_the_mean_size": 0.4, "mean_absolute_difference_in_changes_between_members_as_percent_of_their_mean_size": 9.1}, "r²SCAN-D4 against ωB97M-V": {"on_each_member's_sign": {"agree": 8, "disagree": 0}, "on_each_pair's_order": {"agree": 26, "disagree": 0, "too_close_to_tell": 2}, "mean_difference": 0.0525, "mean_absolute_difference_as_percent_of_the_mean_size": 1.1, "mean_absolute_difference_in_changes_between_members_as_percent_of_their_mean_size": 17.2}, "B2GP-PLYP-D3(BJ) against ωB97M-V": {"on_each_member's_sign": {"agree": 8, "disagree": 0}, "on_each_pair's_order": {"agree": 26, "disagree": 1, "too_close_to_tell": 1}, "mean_difference": 0.0425, "mean_absolute_difference_as_percent_of_the_mean_size": 2.1, "mean_absolute_difference_in_changes_between_members_as_percent_of_their_mean_size": 42.7}, "CCSD(T) against ωB97M-V": {"on_each_member's_sign": {"agree": 8, "disagree": 0}, "on_each_pair's_order": {"agree": 26, "disagree": 0, "too_close_to_tell": 2}, "mean_difference": 0.045, "mean_absolute_difference_as_percent_of_the_mean_size": 0.9, "mean_absolute_difference_in_changes_between_members_as_percent_of_their_mean_size": 13.4}}}, {"quantity": "the adiabatic ionisation energy, in eV", "methods_and_checks": ["Single points in PySCF, in a triple-zeta basis with diffuse functions (quadruple zeta for CCSD(T)), on ωB97X-D3(BJ) structures, with a shared spin–orbit shift and, unless the value is vertical, zero-point energy. A member may never have been made. Each ion has the lowest form that any start reached. Other isomers weren't searched for, and may lie lower. The check that follows covers only the members that are marked as within it. On 23 measured adiabatic ionisation energies of transition metals' compounds (small oxides, carbonyls, Cp compounds and three monofluorides), ωB97M-V is off by a mean of 0.22 eV (2.9%), which passes the limit of 5% that was set beforehand, as do its trends."], "members": [{"member": "MoCp(CO)", "note": "It's within the check. The sextet of MoCp(CO) lies too close to its doublet to be sure of its spin. In the reference determinant of B2GP-PLYP-D3(BJ), MoCp(CO) is a mixture of spins (⟨S²⟩ is 0.91, against 0.75 for a pure doublet), which makes B2GP-PLYP-D3(BJ) less sure.", "ωB97M-V": 6.35, "PBE0-D3(BJ)": 6.41, "r²SCAN-D4": 6.45, "B2GP-PLYP-D3(BJ)": 6.48, "CCSD(T)": 6.5}, {"member": "WCp(CO)", "note": "The methods disagree on the spin of WCp(CO): the doublet is lower in B2GP-PLYP-D3(BJ), by up to 0.29 eV. The relaxed WCp(CO) is taken as the sextet in every method.", "ωB97M-V": 6.49, "PBE0-D3(BJ)": 6.52, "r²SCAN-D4": 6.59, "B2GP-PLYP-D3(BJ)": 6.27, "CCSD(T)": 6.48}, {"member": "FeCp(CO)", "note": "It's within the check. The methods disagree on the spin of FeCp(CO)⁺: the triplet is lower in r²SCAN-D4, by up to 0.03 eV. The relaxed FeCp(CO)⁺ is taken as the quintet in every method. In the reference determinant of B2GP-PLYP-D3(BJ), FeCp(CO) is a mixture of spins (⟨S²⟩ is 4.20, against 3.75 for a pure quartet), which makes B2GP-PLYP-D3(BJ) less sure.", "ωB97M-V": 6.94, "PBE0-D3(BJ)": 7.06, "r²SCAN-D4": 7.41, "B2GP-PLYP-D3(BJ)": 6.85, "CCSD(T)": 7.09}, {"member": "RuCp(CO)", "ωB97M-V": 6.39, "PBE0-D3(BJ)": 6.5, "r²SCAN-D4": 6.59, "B2GP-PLYP-D3(BJ)": 6.37, "CCSD(T)": 6.37}, {"member": "CoCp(CO)", "note": "It's within the check. The methods disagree on the spin of CoCp(CO)⁺: the doublet is lower in r²SCAN-D4, by up to 0.11 eV. The relaxed CoCp(CO)⁺ is taken as the quartet in every method.", "ωB97M-V": 7.19, "PBE0-D3(BJ)": 7.27, "r²SCAN-D4": 7.57, "B2GP-PLYP-D3(BJ)": 7.75, "CCSD(T)": 7.42}, {"member": "RhCp(CO)", "note": "The methods disagree on the spin of RhCp(CO): the triplet is lower in r²SCAN-D4, by up to 0.03 eV. The relaxed RhCp(CO) is taken as the singlet in every method.", "ωB97M-V": 6.74, "PBE0-D3(BJ)": 6.76, "r²SCAN-D4": 6.81, "B2GP-PLYP-D3(BJ)": 6.89, "CCSD(T)": 6.84}, {"member": "IrCp(CO)", "note": "The singlet of IrCp(CO) lies too close to its triplet to be sure of its spin.", "ωB97M-V": 6.87, "PBE0-D3(BJ)": 6.94, "r²SCAN-D4": 7.08, "B2GP-PLYP-D3(BJ)": 6.89, "CCSD(T)": 6.94}, {"member": "CuCp(CO)", "ωB97M-V": 7.78, "PBE0-D3(BJ)": 7.85, "r²SCAN-D4": 7.96, "B2GP-PLYP-D3(BJ)": 8.04, "CCSD(T)": 7.96}], "agreement": {"margin": 0.05, "all methods": {"on_each_member's_sign": {"agree": 8, "disagree": 0}, "on_each_pair's_order": {"agree": 22, "disagree": 3, "too_close_to_tell": 3}}, "PBE0-D3(BJ) against ωB97M-V": {"on_each_member's_sign": {"agree": 8, "disagree": 0}, "on_each_pair's_order": {"agree": 26, "disagree": 0, "too_close_to_tell": 2}, "mean_difference": 0.07, "mean_absolute_difference_as_percent_of_the_mean_size": 1.0, "mean_absolute_difference_in_changes_between_members_as_percent_of_their_mean_size": 7.5}, "r²SCAN-D4 against ωB97M-V": {"on_each_member's_sign": {"agree": 8, "disagree": 0}, "on_each_pair's_order": {"agree": 26, "disagree": 0, "too_close_to_tell": 2}, "mean_difference": 0.214, "mean_absolute_difference_as_percent_of_the_mean_size": 3.1, "mean_absolute_difference_in_changes_between_members_as_percent_of_their_mean_size": 29.4}, "B2GP-PLYP-D3(BJ) against ωB97M-V": {"on_each_member's_sign": {"agree": 8, "disagree": 0}, "on_each_pair's_order": {"agree": 22, "disagree": 2, "too_close_to_tell": 4}, "mean_difference": 0.0987, "mean_absolute_difference_as_percent_of_the_mean_size": 2.6, "mean_absolute_difference_in_changes_between_members_as_percent_of_their_mean_size": 50.5}, "CCSD(T) against ωB97M-V": {"on_each_member's_sign": {"agree": 8, "disagree": 0}, "on_each_pair's_order": {"agree": 26, "disagree": 0, "too_close_to_tell": 2}, "mean_difference": 0.106, "mean_absolute_difference_as_percent_of_the_mean_size": 1.7, "mean_absolute_difference_in_changes_between_members_as_percent_of_their_mean_size": 19.3}}}, {"quantity": "the adiabatic electron affinity, in eV", "methods_and_checks": ["Single points in PySCF, in a triple-zeta basis with diffuse functions (quadruple zeta for CCSD(T)), on ωB97X-D3(BJ) structures, with a shared spin–orbit shift and, unless the value is vertical, zero-point energy. A member may never have been made. Each ion has the lowest form that any start reached. Other isomers weren't searched for, and may lie lower. The check that follows covers only the members that are marked as within it. On 36 measured adiabatic electron affinities of transition metals' compounds (mostly oxides and carbonyls, with only two halides), ωB97M-V is off by a mean of 0.20 eV (9.8%), which passes the limit of 12% that was set beforehand, as do its trends."], "members": [{"member": "MoCp(CO)", "note": "It's within the check. The methods disagree on the spin of MoCp(CO)⁻: the singlet is lower in B2GP-PLYP-D3(BJ), by up to 0.10 eV. The relaxed MoCp(CO)⁻ is taken as the quintet in every method. In B2GP-PLYP-D3(BJ) the vertical affinity is above the adiabatic one, by up to 0.10 eV in electronic energy, which a method's own lowest structures and states couldn't give. These are single points on ωB97X-D3(BJ)'s, so at least one of the two values is poor there. Its own record has more doubts.", "ωB97M-V": 0.77, "PBE0-D3(BJ)": 0.77, "r²SCAN-D4": 0.9, "B2GP-PLYP-D3(BJ)": 0.64, "CCSD(T)": 0.8}, {"member": "WCp(CO)", "note": "It's within the check. The methods disagree on the spin of WCp(CO): the doublet is lower in B2GP-PLYP-D3(BJ), by up to 0.29 eV. The relaxed WCp(CO) is taken as the sextet in every method. The methods disagree on the spin of WCp(CO)⁻: the triplet is lower in r²SCAN-D4, by up to 0.02 eV. The relaxed WCp(CO)⁻ is taken as the singlet in every method. Its own record has more doubts.", "ωB97M-V": 0.98, "PBE0-D3(BJ)": 1.05, "r²SCAN-D4": 1.12, "B2GP-PLYP-D3(BJ)": 1.44, "CCSD(T)": 1.33}, {"member": "FeCp(CO)", "note": "In B2GP-PLYP-D3(BJ) the adiabatic affinity is above the vertical detachment energy, by up to 0.19 eV in electronic energy, which a method's own lowest structures and states couldn't give. These are single points on ωB97X-D3(BJ)'s, so at least one of the two values is poor there. In the reference determinant of B2GP-PLYP-D3(BJ), FeCp(CO) is a mixture of spins (⟨S²⟩ is 4.20, against 3.75 for a pure quartet), which makes B2GP-PLYP-D3(BJ) less sure. Its own record has more doubts.", "ωB97M-V": 0.55, "PBE0-D3(BJ)": 0.57, "r²SCAN-D4": 0.86, "B2GP-PLYP-D3(BJ)": 0.91, "CCSD(T)": 0.76}, {"member": "RuCp(CO)", "ωB97M-V": 1.09, "PBE0-D3(BJ)": 1.2, "r²SCAN-D4": 1.34, "B2GP-PLYP-D3(BJ)": 1.39, "CCSD(T)": 1.29}, {"member": "CoCp(CO)", "note": "In ωB97M-V, CoCp(CO)⁻ is a mixture of spins (⟨S²⟩ is 0.94, against 0.75 for a pure doublet), and no energy is corrected for that.", "ωB97M-V": 0.83, "PBE0-D3(BJ)": 0.81, "r²SCAN-D4": 1.07, "B2GP-PLYP-D3(BJ)": 0.35, "CCSD(T)": 1.08}, {"member": "RhCp(CO)", "note": "The methods disagree on the spin of RhCp(CO): the triplet is lower in r²SCAN-D4, by up to 0.03 eV. The relaxed RhCp(CO) is taken as the singlet in every method.", "ωB97M-V": 1.44, "PBE0-D3(BJ)": 1.51, "r²SCAN-D4": 1.65, "B2GP-PLYP-D3(BJ)": 1.64, "CCSD(T)": 1.56}, {"member": "IrCp(CO)", "note": "The singlet of IrCp(CO) lies too close to its triplet to be sure of its spin.", "ωB97M-V": 1.53, "PBE0-D3(BJ)": 1.56, "r²SCAN-D4": 1.61, "B2GP-PLYP-D3(BJ)": 1.81, "CCSD(T)": 1.72}, {"member": "CuCp(CO)", "note": "In ωB97M-V the anion lies above the neutral and a free electron, so it's at best metastable.", "ωB97M-V": -0.15, "PBE0-D3(BJ)": -0.05, "r²SCAN-D4": -0.13, "B2GP-PLYP-D3(BJ)": -0.35, "CCSD(T)": -0.36}], "agreement": {"margin": 0.05, "all methods": {"on_each_member's_sign": {"agree": 7, "disagree": 0, "too_close_to_tell": 1}, "on_each_pair's_order": {"agree": 22, "disagree": 3, "too_close_to_tell": 3}}, "PBE0-D3(BJ) against ωB97M-V": {"on_each_member's_sign": {"agree": 7, "disagree": 0, "too_close_to_tell": 1}, "on_each_pair's_order": {"agree": 26, "disagree": 0, "too_close_to_tell": 2}, "mean_difference": 0.0475, "mean_absolute_difference_as_percent_of_the_mean_size": 5.7, "mean_absolute_difference_in_changes_between_members_as_percent_of_their_mean_size": 9.2}, "r²SCAN-D4 against ωB97M-V": {"on_each_member's_sign": {"agree": 8, "disagree": 0}, "on_each_pair's_order": {"agree": 25, "disagree": 0, "too_close_to_tell": 3}, "mean_difference": 0.173, "mean_absolute_difference_as_percent_of_the_mean_size": 18.8, "mean_absolute_difference_in_changes_between_members_as_percent_of_their_mean_size": 18.9}, "B2GP-PLYP-D3(BJ) against ωB97M-V": {"on_each_member's_sign": {"agree": 8, "disagree": 0}, "on_each_pair's_order": {"agree": 24, "disagree": 3, "too_close_to_tell": 1}, "mean_difference": 0.0987, "mean_absolute_difference_as_percent_of_the_mean_size": 32.8, "mean_absolute_difference_in_changes_between_members_as_percent_of_their_mean_size": 62.1}, "CCSD(T) against ωB97M-V": {"on_each_member's_sign": {"agree": 8, "disagree": 0}, "on_each_pair's_order": {"agree": 26, "disagree": 0, "too_close_to_tell": 2}, "mean_difference": 0.143, "mean_absolute_difference_as_percent_of_the_mean_size": 21.3, "mean_absolute_difference_in_changes_between_members_as_percent_of_their_mean_size": 30.6}}}, {"quantity": "the peak of the total cross section for ionisation by electrons, in Å²", "methods_and_checks": ["The binary-encounter-Bethe (BEB) model, on PySCF's Hartree–Fock orbitals with its threshold moved to DFT's ionisation energy, or on G₀W₀'s levels from ωB97X-D3(BJ). Both have core potentials beyond Ne. On 1 measured peak cross section of a transition metal's compound, BEB on Hartree–Fock's levels is off by 0.30 Å² (2.0%), but that is too few to judge."], "members": [{"member": "MoCp(CO)", "note": "The sextet of MoCp(CO) lies too close to its doublet to be sure of its spin. In the reference determinant of B2GP-PLYP-D3(BJ), MoCp(CO) is a mixture of spins (⟨S²⟩ is 0.91, against 0.75 for a pure doublet), which makes B2GP-PLYP-D3(BJ) less sure.", "BEB on Hartree–Fock's levels": 19.4, "BEB on G₀W₀'s levels": 23.1}, {"member": "WCp(CO)", "note": "The methods disagree on the spin of WCp(CO): the doublet is lower in B2GP-PLYP-D3(BJ), by up to 0.29 eV. The relaxed WCp(CO) is taken as the sextet in every method.", "BEB on Hartree–Fock's levels": 18.3, "BEB on G₀W₀'s levels": 21.3}, {"member": "FeCp(CO)", "note": "In the reference determinant of B2GP-PLYP-D3(BJ), FeCp(CO) is a mixture of spins (⟨S²⟩ is 4.20, against 3.75 for a pure quartet), which makes B2GP-PLYP-D3(BJ) less sure.", "BEB on Hartree–Fock's levels": 16.1, "BEB on G₀W₀'s levels": 19.1}, {"member": "RuCp(CO)", "BEB on Hartree–Fock's levels": 18.9, "BEB on G₀W₀'s levels": 22.6}, {"member": "CoCp(CO)", "note": "Hartree–Fock's electronic state is only partly like DFT's, so the sum on its levels is rougher than usual.", "BEB on Hartree–Fock's levels": 15.9, "BEB on G₀W₀'s levels": 18.8}, {"member": "RhCp(CO)", "note": "The methods disagree on the spin of RhCp(CO): the triplet is lower in r²SCAN-D4, by up to 0.03 eV. The relaxed RhCp(CO) is taken as the singlet in every method.", "BEB on Hartree–Fock's levels": 18.9, "BEB on G₀W₀'s levels": 22.5}, {"member": "IrCp(CO)", "note": "The singlet of IrCp(CO) lies too close to its triplet to be sure of its spin.", "BEB on Hartree–Fock's levels": 18.7, "BEB on G₀W₀'s levels": 22.3}, {"member": "CuCp(CO)", "BEB on Hartree–Fock's levels": 15.4, "BEB on G₀W₀'s levels": 18.2}], "agreement": {"BEB on G₀W₀'s levels against BEB on Hartree–Fock's levels": {"on_each_member's_sign": {"agree": 8, "disagree": 0}, "on_each_pair's_order": {"agree": 27, "disagree": 0, "too_close_to_tell": 1}, "mean_difference": 3.29, "mean_absolute_difference_as_percent_of_the_mean_size": 18.6, "mean_absolute_difference_in_changes_between_members_as_percent_of_their_mean_size": 24.5}}}, {"quantity": "the mean static electronic polarisability, in Å³", "methods_and_checks": ["ωB97M-V without its VV10 term, in PySCF, with all electrons in x2c-TZVPPall and diffuse functions. The polarisability is the electronic part alone, from the dipole in small static fields. The check that follows covers only the members that are marked as within it. On 16 measured polarisabilities (of hydrides, halides, three metallocenes and OsO4), ωB97M-V is off by a mean of 0.31 Å³ (3.6%), which passes the limit of 6% that was set beforehand, as do its trends."], "members": [{"member": "MoCp(CO)", "note": "The sextet of MoCp(CO) lies too close to its doublet to be sure of its spin. In the reference determinant of B2GP-PLYP-D3(BJ), MoCp(CO) is a mixture of spins (⟨S²⟩ is 0.91, against 0.75 for a pure doublet), which makes B2GP-PLYP-D3(BJ) less sure.", "ωB97M-V": 16.5}, {"member": "WCp(CO)", "note": "The methods disagree on the spin of WCp(CO): the doublet is lower in B2GP-PLYP-D3(BJ), by up to 0.29 eV. The relaxed WCp(CO) is taken as the sextet in every method.", "ωB97M-V": 16.7}, {"member": "FeCp(CO)", "note": "In the reference determinant of B2GP-PLYP-D3(BJ), FeCp(CO) is a mixture of spins (⟨S²⟩ is 4.20, against 3.75 for a pure quartet), which makes B2GP-PLYP-D3(BJ) less sure.", "ωB97M-V": 15.0}, {"member": "RuCp(CO)", "ωB97M-V": 15.6}, {"member": "CoCp(CO)", "ωB97M-V": 14.4}, {"member": "RhCp(CO)", "note": "The methods disagree on the spin of RhCp(CO): the triplet is lower in r²SCAN-D4, by up to 0.03 eV. The relaxed RhCp(CO) is taken as the singlet in every method.", "ωB97M-V": 15.4}, {"member": "IrCp(CO)", "note": "The singlet of IrCp(CO) lies too close to its triplet to be sure of its spin.", "ωB97M-V": 16.0}, {"member": "CuCp(CO)", "ωB97M-V": 14.1}]}]}